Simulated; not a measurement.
{"formula": "Zr3O", "space_group": "R32", "property": "phonon-limited electrical resistivity", "method": {"name": "Harmonic phonons and their coupling to the electrons by linear response in r²SCAN, without spin–orbit coupling, and then the Boltzmann equation, whose result our own script scales to the converged plasma energy", "program": "dft", "known_error": "In our tests it gave 0.35 to 1.6 times the measured resistivities of 37 compounds, and typically 0.85 times."}, "notes": ["The mesh of phonons stands for a supercell 11 Å wide. The electrons' smearing of 0.4 eV, with which the phonons were calculated, can hide a weak charge-density wave. For the sums over the Fermi surface, the phonons and their coupling were interpolated onto a much denser mesh.", "The resistivity that is given without an axis is the inverse of the conductivity's mean over directions, the mean free path is a mean too, and the plasma energy a root mean square.", "In our tests on 20 superconductors, λ in r²SCAN was typically 1.5 times the value inferred from experiment."], "caution": "Some of these results are doubtful; see the notes after them.", "values": {"resistivity_300K_microohm_cm": 100, "resistivity_by_axis_300K_microohm_cm": {"a": 150, "c": 64}, "resistivity_rise_300K_percent_per_K": 0.37, "resistivity_77K_microohm_cm": 15, "resistivity_of_8nm_wire_along_best_of_three_axes_300K_microohm_cm": null, "current_weighted_mean_free_path_300K_nm": 4.6, "drude_lifetime_300K_fs": 17, "electronic_thermal_conductivity_by_wiedemann_franz_300K_W_per_m_K": 7.2, "plasma_energy_eV": 1.7, "plasma_energy_by_axis_eV": {"a": 1.4, "c": 2.2}, "root_mean_square_fermi_speed_1e6_m_per_s": 0.24, "states_of_both_spins_at_fermi_level_per_eV_per_atom": 0.34, "electron_phonon_coupling_lambda": 0.24, "transport_electron_phonon_coupling": 0.25, "phonon_energy_below_which_half_of_the_transport_coupling_lies_meV": 18, "phonon_energy_below_which_half_of_the_resistivity_at_77K_lies_meV": 15}, "structure": {"cell": {"a": 5.653, "c": 31.166}, "sites": [["Zr", "9d", 0.3401, 0, 0], ["Zr", "9e", 0.3425, 0, 0.5], ["Zr", "18f", 0.0011, 0.6593, 0.0836], ["O", "6c", 0, 0, 0.2085], ["O", "6c", 0, 0, 0.3748]], "relaxed_in": "r²SCAN", "starting_structure": "a calculated one from the Materials Project"}, "ground_state": {"method": "r²SCAN", "program": "dft", "energy_above_hull_meV_per_atom": 0, "magnetic_order": "none"}, "notes_on_the_results": {"notes": ["The density of states is averaged over much less than 0.1 eV, and a mean over that range differs from it.", "In μΩ cm, the resistivity is 1207 times the transport coupling, λ_tr, over the square of the plasma energy in eV, times 0.94 for how fully 300 K excites the phonons, and times 1.01 for the rest: the current favours the states that scatter least, and the bands change within kT of the Fermi level. The rise with temperature and the value at 77 K are by Ziman's formula, which at 77 K lay 10 to 80% above the full Boltzmann equation in our tests.", "A square wire 8 nm wide along c, the best of three directions at right angles, would have 83.2 μΩ cm, if its walls scatter every electron diffusely. That isn't converged, so it isn't among the values.", "The mean free path isn't scaled to the converged plasma energy, and its convergence with the mesh for the Fermi surface wasn't checked. With an eighth of the points on the mesh for the Fermi surface, the resistivity comes out 8% lower, and changes by up to 11% along single directions, and the wire's differs by 26%. That is usually mostly the coarser mesh's own error, and no error bar. The density of states on the mesh for the Fermi surface is 4% below the converged one, so λ is probably about as much too low. The figure that is given for the states at the Fermi level is the converged one, and not the mesh's. The phonons' own mesh wasn't refined. At q = (0, 0, 1.5) and q = (0.5, 0, 0.5) in the reciprocal axes of the cell that is given, where a distortion would double the primitive cell, the phonons are merely interpolated, so an instability there could be missed."]}, "run_times": {"this_property": ["r²SCAN single point (16 atoms, 32 k-points): 10 s on 4 vCPUs (AMD EPYC).", "r²SCAN single point (16 atoms, 392 k-points): 17 s on 16 vCPUs (AMD EPYC).", "r²SCAN relaxation (16 atoms, 196 k-points, 3 steps): 15 s on 16 vCPUs (AMD EPYC).", "r²SCAN DFPT electron–phonon coupling with its ground state, Boltzmann resistivity and Eliashberg equations (16 atoms, 108 k-points, 4-point q-mesh, 2,048-point fine k- and q-mesh): 2.9 h on 60 vCPUs (Intel Xeon).", "Together these used 175 vCPU-hours."]}}